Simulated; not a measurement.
{"formula": "Hg(NO3)(OH)", "space_group": "P2_1/c", "property": "point defect", "of": {"defect": "Li on Hg's site"}, "method": {"name": "DD-RSH-CAM supercell at one k-point, with the atoms held where r²SCAN+rVV10 left them after a search in PBEsol, and corrected for its size", "program": "VASP 6.6.1, with our DFT code for the band gap and the permittivities, and pydefect 0.10.1 for the correction", "known_error": "Four deep acceptors' levels were 0.4 to 1.2 eV deeper than measured."}, "notes": ["Charges from +3 to −1 were calculated, in a supercell of 84 atoms whose images lie 9.7 Å apart. There, at one mean-value k-point, away from Γ, VASP relaxed 15 defect structures with PBEsol, and then, with r²SCAN+rVV10, the best at each charge that the defect held. A relaxation stops, often at its first step in the second functional, once it is predicted to gain under 4 meV more in the first or 8 meV in the second, and that gain is counted. One that runs out of steps may have up to 50 meV left. The size correction (after Kumagai and Oba) uses a static permittivity of 6.5 to 9.4 by axis.", "VASP then ran DD-RSH-CAM on four of the defect's structures and on the perfect cell, with the atoms held. Those are the states that were stable in r²SCAN or might become so, and the hybrid hasn't tested any other charge. The valence-band top is the perfect cell's highest level, moved by r²SCAN's step from its k-point to the true top, and the gap of 5.9 eV is DD-RSH-CAM's by our DFT code. These values leave out spin–orbit coupling, which narrows the ground state's gap by 0.03 eV. DD-RSH-CAM's share of exact exchange falls from 100% at short range to 30% at long range, which is the inverse of the crystal's electronic permittivity, and is half way between at 0.3 Å.", "This Li has no valence electron left to give once the defect's charge is −1, so at +1 the further holes are on the host's atoms. Only the nearest neighbours are listed, so longer bonds may be left out.", "In our tests on nine oxides of Zn, Cd or main-group metals, DD-RSH-CAM's gap was always wider than the measured one, by 0.7 eV on average. So this gap may be too wide, and levels may lie nearer one edge or both than is given.", "The remaining notes are on the crystal's structure and ground state.", "The gap in r²SCAN+rVV10 is typically 20 to 30% too narrow, by our tests."], "caution": "Some of these results are doubtful; see the notes after them.", "values": {"host_band_gap_eV": 5.86, "stable_charges": [1, -1], "transition_levels": [{"charges": "+1/-1", "above_valence_band_eV": 2.22, "below_conduction_band_eV": 3.64}]}, "structure": {"cell": {"a": 6.517, "b": 7.163, "c": 7.621, "beta": 114.42}, "sites": [["Hg", "4e", 0.004, 0.1311, 0.2725], ["N", "4e", 0.4135, 0.159, 0.0811], ["H", "4e", 0.2754, 0.6358, 0.9502], ["O", "4e", 0.1095, 0.6305, 0.9024], ["O", "4e", 0.213, 0.1049, 0.0384], ["O", "4e", 0.4266, 0.5722, 0.2977], ["O", "4e", 0.4434, 0.2005, 0.4961]], "relaxed_in": "r²SCAN+rVV10", "starting_structure": "a calculated one from the Materials Project"}, "ground_state": {"method": "r²SCAN+rVV10", "program": "our DFT code", "energy_above_hull_meV_per_atom": 0, "magnetic_order": "none"}, "notes_on_the_results": {"notes": ["As the Fermi level rises through the gap, the defect's charge goes from +1 to −1. (+1/−1) lies 2.22 eV above the valence-band top and 3.64 eV below the conduction-band bottom. It takes more than one electron at once (negative U), and there the charge 0 lies 0.66 eV higher.", "Counting from the valence-band top, the study from r²SCAN+rVV10's energies, in HSE06's gap of 3.8 eV, has (+1/0) unsettled at 0.15 eV; (0/−1) at 1.45 eV. That puts (0/−1) 2.34 eV below HSE06's conduction-band bottom. That study's energy at a charge of 0 isn't plain r²SCAN's, whose self-interaction tends to spread a carrier. The trapped hole's energy is taken from its orbital, as calculated in the same structure without that carrier.", "At a charge of −1, it has 5 O at 2.00 to 2.29 Å and 1 H at 2.47 Å, where Hg had 2 O at 2.10 Å and 1 H at 2.54 Å, and lies 0.6 Å off the site. At a charge of +1, it has 4 O at 1.90 to 2.13 Å and 1 H at 2.33 Å, where Hg had 2 O at 2.10 Å and 1 H at 2.54 Å (of which 1 O is now 3.32 Å away), and lies 0.7 Å off the site, and 2 O atoms have moved 1.0 to 1.3 Å off their sites, and two O have formed a bond of 1.42 Å.", "At a charge of +1, DD-RSH-CAM leaves a force of 1.4 eV/Å, net of any in the perfect cell, on an atom, so that state might gain up to some tenths of an eV by relaxing. With self-interaction taken out, the study in r²SCAN traps a hole 1.45 eV from the valence-band top, at a charge of 0. Methods can differ by half an eV or more on such a carrier, even on one structure."]}, "run_times": {"this_property": ["Our DFT code, r²SCAN DFPT permittivity and Born charges with their ground state (28 atoms, 48 k-points, further k-points of its own for the field's response): 75 s on 4 vCPUs (AMD EPYC 9R45).", "Our DFT code, RPA@r²SCAN dielectric matrix at one q-point with its ground state (28 atoms, 2 k-points, 1,351 empty bands, 150 eV screening cutoff): 27 s on 16 vCPUs (AMD EPYC).", "Our DFT code, DD-RSH-CAM single point (28 atoms, 36 k-points): 2.1 min on 16 vCPUs (AMD EPYC).", "Our DFT code, DD-RSH-CAM's screened stand-in single point with band energies (28 atoms, 36 k-points, bands at 1 k-point): 3.7 min on 16 vCPUs (Intel Xeon).", "Our DFT code, r²SCAN single point (28 atoms, 36 k-points): 7 s on 4 vCPUs (AMD EPYC 9R45).", "Our DFT code, r²SCAN single point (28 atoms, 120 k-points): 10 s on 16 vCPUs (AMD EPYC).", "Our DFT code, r²SCAN single point with band energies, 2 runs (28 atoms, 36 k-points): 8 s (bands at 16 k-points) and 14 s (bands at 92 k-points) on 16 vCPUs (AMD EPYC).", "Our DFT code, HSE06 single point with band energies (28 atoms, 36 k-points, bands at 1 k-point): 3.2 min on 16 vCPUs (Intel Xeon).", "Our DFT code, r²SCAN single point with band energies (28 atoms, 60 k-points, bands at 4 k-points): 12 s on 16 vCPUs (Intel Xeon).", "Our DFT code, r²SCAN DFPT Γ-point phonons, permittivity and Born charges with their ground state (28 atoms, 48 k-points, further k-points of its own for the field's response): 1.9 min on 16 vCPUs (Intel Xeon).", "pydefect, finite-size charge corrections, 25 runs: 2 to 5 s each on 4 vCPUs, summing to 65 s.", "Its runs, timed or not, include those on the perfect crystal, and the semilocal search for the defect's structures."]}}